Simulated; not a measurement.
{"material": "amorphous Ga₀.₇La₀.₃O₁.₅ on monolayer WS₂", "family": "amorphous insulators on monolayer channels", "design": {"channel": "WS2", "host": "Ga", "guest": "La", "share": 0.3, "nitrogen": 0}, "what": "one periodic stack of amorphous Ga₀.₇La₀.₃O₁.₅ and monolayer WS₂, with two interfaces", "formula": "Ga35La15W12H8O79S24", "method": "A stack is periodic, with one perfect trigonal prismatic sheet of 12 formula units between the two faces of a film of the insulator. The film was melted and quenched alone by the learned potential PET-MAD, with every mass set to 25 u, and four hydrogens on each face, which extra anions balance (two H₂O in an oxide). Restraints kept it within 21 Å, the anions apart, and each hydrogen on an anion near its face. That potential, with D3's dispersion, laid the sheet on the film and set the stack's height. Then r²SCAN+rVV10 relaxed its atoms for up to about eight steps at Γ, and r²SCAN at one other k-point lined up the sheet and the film's middle by the potentials at their atoms. The insulator's edges are medians over 6 cells of the glass alone, which PET-MAD quenched and r²SCAN relaxed. They are from PBE0 with 1/ε∞ of exact exchange, in one snapshot of PET-MAD's zero-point and 300 K vibrations. The sheet is cut from the 2H crystal, as r²SCAN+rVV10 relaxes that. Its edges are the free sheet's in HSE06, each moved as spin–orbit coupling moves r²SCAN's. The code is our DFT code, but for the crystal, the spin–orbit shifts and the glass's ε∞, which are VASP's.", "check_against_measurements": {"summary": "This method failed its check, against 20 barriers for holes by photoemission on MoS₂ and WS₂ of one or more layers. A change of insulator was 1.31 eV off (root mean square), where 0.5 was allowed and predicting no change gives 1.28. The values were 1.0 eV off, and the worst, one each of TiO₂ and ZnO, 2.5 eV. Three changes of channel on silica were 0.95 eV off, against 0.57. Six conduction edges by internal photoemission were from 0.4 eV too low to 1.4 eV too high. These figures are from before hydrogen was tethered to the anions in the melt. The channel's gap, which the barrier for electrons subtracts, is unchecked, as are the density, the permittivity and the bonds.", "properties": {}}, "caveats": ["The barriers rest on the dipoles of the film's faces, which the potential and the assumed amount of hydrogen set, and the standard errors leave that out. The potential feels no long-range field, and nothing keeps a film unpolarised. So a stack's barriers are for the film's middle, between faces whose own can differ by 2 eV. An insulator that is grown on a sheet may meet it quite differently, and its screening of the sheet's gap isn't included.", "A stack has a gap if r²SCAN gives it over 0.3 eV at its one k-point. The others are averaged in, and the mean is unsound if they are the majority.", "By our own rule, a cell is partly crystallised if its cations' strongest Bragg peak is over half a perfect crystal's. Glassy ones have 0.15 to 0.4 of it, and some lie between.", "The hybrid's gaps of these glasses can miss those of real films by about 2 eV either way. Silica's is 9.9 eV against a measured 8.9 (Afanas'ev and Stesmans, 2000).", "The quick quench leaves defects in some films, such as molecules of water, or silicon with under four anions."], "this_stack": {"electron_barrier_ev": 1.665, "hole_barrier_ev": 1.312, "r2scan_gap_at_one_k_point_ev": 2.301}, "mean_of_all_stacks": {"electron_barrier_ev": 1.283, "hole_barrier_ev": 1.693, "percent_with_a_gap": 100.0}, "partly_crystallised": false, "strongest_bragg_peak_of_the_cations": 0.189, "closest_pair_across_without_hydrogen": {"atoms": "S–O", "angstrom": 2.8}, "hydrogens_on_no_anion": 0, "quench_ps": 14.1, "structure_from_learned_potential": {"lattice_angstrom": [[10.97, 0.0, 0.0], [-5.485, 9.5, 0.0], [0.0, 0.0, 25.248]], "sites_fractional": [["W", 0.1901, 0.6892, 0.0489], ["S", 0.8574, 0.3558, 0.9872], ["S", 0.8565, 0.3566, 0.1113], ["W", 0.3562, 0.0225, 0.0485], ["S", 0.0237, 0.689, 0.9865], ["S", 0.0232, 0.6899, 0.1105], ["W", 0.1885, 0.1878, 0.0488], ["S", 0.8554, 0.856, 0.9868], ["S", 0.8571, 0.856, 0.1106], ["W", 0.3552, 0.5223, 0.0495], ["S", 0.0227, 0.1897, 0.9873], ["S", 0.0235, 0.189, 0.1114], ["W", 0.5241, 0.8585, 0.0492], ["S", 0.1902, 0.5219, 0.9871], ["S", 0.1903, 0.5238, 0.1115], ["W", 0.5238, 0.3557, 0.0494], ["S", 0.19, 0.023, 0.9865], ["S", 0.1901, 0.0228, 0.1105], ["W", 0.691, 0.6887, 0.0496], ["S", 0.3556, 0.3553, 0.9883], ["S", 0.3555, 0.3551, 0.1105], ["W", 0.8566, 0.0231, 0.049], ["S", 0.5238, 0.6897, 0.989], ["S", 0.5239, 0.6911, 0.1102], ["W", 0.6915, 0.1902, 0.0492], ["S", 0.3575, 0.8562, 0.9869], ["S", 0.357, 0.8575, 0.1112], ["W", 0.8572, 0.5228, 0.0488], ["S", 0.5244, 0.1902, 0.9871], ["S", 0.524, 0.1876, 0.11], ["W", 0.0235, 0.8556, 0.0484], ["S", 0.6892, 0.5223, 0.9871], ["S", 0.6903, 0.5218, 0.111], ["W", 0.0237, 0.3565, 0.0495], ["S", 0.6906, 0.0252, 0.9879], ["S", 0.6913, 0.0234, 0.111], ["O", 0.5651, 0.507, 0.5705], ["O", 0.3439, 0.0701, 0.5616], ["La", 0.5879, 0.8253, 0.6162], ["O", 0.1285, 0.3656, 0.3528], ["O", 0.6681, 0.2887, 0.614], ["Ga", 0.8061, 0.1806, 0.5561], ["O", 0.7267, 0.2228, 0.8488], ["O", 0.2882, 0.5334, 0.2598], ["Ga", 0.7446, 0.6076, 0.5403], ["Ga", 0.6839, 0.9675, 0.279], ["Ga", 0.8675, 0.2761, 0.7929], ["Ga", 0.793, 0.8072, 0.3427], ["La", 0.0277, 0.1601, 0.672], ["O", 0.7089, 0.6282, 0.3129], ["Ga", 0.9896, 0.163, 0.3303], ["Ga", 0.3285, 0.2146, 0.7239], ["O", 0.3421, 0.6154, 0.7593], ["La", 0.2631, 0.2686, 0.243], ["Ga", 0.9611, 0.7769, 0.8023], ["La", 0.4504, 0.0599, 0.2535], ["O", 0.7603, 0.0615, 0.7852], ["O", 0.0151, 0.0138, 0.5954], ["O", 0.5788, 0.2575, 0.3082], ["Ga", 0.6348, 0.7371, 0.4617], ["O", 0.6417, 0.0433, 0.2261], ["La", 0.2162, 0.8087, 0.5547], ["O", 0.9754, 0.3925, 0.4397], ["Ga", 0.1478, 0.4411, 0.5872], ["O", 0.1623, 0.2005, 0.7574], ["O", 0.7415, 0.357, 0.7593], ["La", 0.2297, 0.5881, 0.4556], ["O", 0.9089, 0.488, 0.6668], ["Ga", 0.5895, 0.3302, 0.4607], ["Ga", 0.4887, 0.5828, 0.7376], ["La", 0.6481, 0.7094, 0.8758], ["O", 0.6707, 0.9123, 0.8884], ["O", 0.7031, 0.5708, 0.678], ["O", 0.7426, 0.4459, 0.5006], ["O", 0.2999, 0.952, 0.3414], ["O", 0.1512, 0.7769, 0.6437], ["Ga", 0.7541, 0.9007, 0.7549], ["Ga", 0.9992, 0.2418, 0.4565], ["O", 0.6887, 0.8944, 0.5036], ["O", 0.0011, 0.9309, 0.4916], ["Ga", 0.2727, 0.9289, 0.6835], ["O", 0.8436, 0.2165, 0.3413], ["O", 0.4232, 0.3101, 0.4894], ["O", 0.521, 0.5323, 0.2131], ["O", 0.9025, 0.9114, 0.8039], ["O", 0.8434, 0.9708, 0.3054], ["O", 0.4517, 0.0279, 0.6556], ["O", 0.6649, 0.806, 0.3936], ["O", 0.5719, 0.4396, 0.4053], ["O", 0.916, 0.2621, 0.7207], ["O", 0.5792, 0.0001, 0.336], ["Ga", 0.0435, 0.9828, 0.4227], ["O", 0.9801, 0.8533, 0.3657], ["O", 0.6326, 0.7169, 0.7799], ["O", 0.076, 0.5811, 0.3447], ["O", 0.24, 0.0643, 0.4313], ["La", 0.937, 0.7964, 0.6496], ["La", 0.5732, 0.3142, 0.8264], ["O", 0.4241, 0.286, 0.6558], ["Ga", 0.9545, 0.3983, 0.3653], ["O", 0.1467, 0.415, 0.6578], ["Ga", 0.8462, 0.4448, 0.5979], ["O", 0.7858, 0.4128, 0.3713], ["O", 0.7665, 0.7788, 0.5792], ["O", 0.9469, 0.6784, 0.7434], ["La", 0.9057, 0.6059, 0.4341], ["O", 0.4413, 0.4038, 0.7611], ["Ga", 0.5315, 0.5985, 0.2804], ["Ga", 0.6297, 0.4348, 0.3375], ["O", 0.4396, 0.4207, 0.3109], ["La", 0.3215, 0.321, 0.3955], ["O", 0.1407, 0.9253, 0.8181], ["O", 0.2648, 0.3674, 0.5704], ["O", 0.4555, 0.6023, 0.4794], ["O", 0.3609, 0.6453, 0.3716], ["Ga", 0.2164, 0.5478, 0.3242], ["O", 0.7628, 0.0729, 0.6174], ["La", 0.68, 0.1488, 0.6941], ["O", 0.1935, 0.3395, 0.4659], ["Ga", 0.5342, 0.476, 0.6423], ["O", 0.4789, 0.6004, 0.6653], ["O", 0.7644, 0.6866, 0.4738], ["O", 0.9469, 0.363, 0.5722], ["O", 0.9006, 0.6249, 0.5753], ["O", 0.2109, 0.0213, 0.2487], ["O", 0.3996, 0.6287, 0.8752], ["O", 0.4892, 0.4424, 0.8752], ["O", 0.848, 0.9256, 0.6933], ["O", 0.4508, 0.2503, 0.2104], ["O", 0.1229, 0.7208, 0.468], ["O", 0.1908, 0.0386, 0.6893], ["Ga", 0.4144, 0.4555, 0.524], ["O", 0.9772, 0.1058, 0.4065], ["Ga", 0.56, 0.963, 0.4972], ["Ga", 0.1534, 0.9745, 0.3169], ["O", 0.6684, 0.1493, 0.5093], ["O", 0.578, 0.8876, 0.7119], ["Ga", 0.0852, 0.068, 0.8137], ["O", 0.1502, 0.1885, 0.8675], ["O", 0.0458, 0.4188, 0.807], ["O", 0.5432, 0.1714, 0.4168], ["O", 0.558, 0.7744, 0.2936], ["La", 0.2491, 0.4051, 0.8321], ["O", 0.216, 0.598, 0.5487], ["O", 0.4635, 0.9199, 0.8199], ["La", 0.1974, 0.1439, 0.531], ["O", 0.9348, 0.1413, 0.5196], ["O", 0.426, 0.141, 0.7616], ["Ga", 0.6499, 0.0295, 0.8465], ["Ga", 0.6661, 0.1985, 0.3578], ["Ga", 0.8744, 0.9443, 0.5382], ["O", 0.3931, 0.0998, 0.8678], ["O", 0.279, 0.8388, 0.7459], ["Ga", 0.3673, 0.0042, 0.409], ["Ga", 0.4742, 0.1733, 0.6106], ["O", 0.4417, 0.8881, 0.4353], ["O", 0.1607, 0.1452, 0.3304], ["Ga", 0.5119, 0.8239, 0.3674], ["Ga", 0.3298, 0.9803, 0.8053], ["Ga", 0.4311, 0.8099, 0.7588], ["O", 0.4519, 0.8631, 0.5539], ["La", 0.1031, 0.5377, 0.7189], ["O", 0.8489, 0.6487, 0.8551], ["O", 0.0244, 0.22, 0.2562], ["Ga", 0.7992, 0.5094, 0.7168], ["H", 0.5396, 0.6006, 0.1857], ["H", 0.9427, 0.208, 0.2374], ["H", 0.2866, 0.5901, 0.2311], ["H", 0.5286, 0.3454, 0.2064], ["H", 0.4566, 0.4098, 0.9109], ["H", 0.3863, 0.7093, 0.8755], ["H", 0.9027, 0.6379, 0.8832], ["H", 0.3149, 0.1013, 0.885]]}, "structure_after_r2scan": {"lattice_angstrom": [[10.97, 0.0, 0.0], [-5.485, 9.5, 0.0], [0.0, 0.0, 25.248]], "sites_fractional": [["W", 0.2141, 0.7423, 0.0488], ["S", 0.8823, 0.4097, 0.9853], ["S", 0.8801, 0.4082, 0.1101], ["W", 0.3806, 0.0757, 0.0479], ["S", 0.0483, 0.7419, 0.9859], ["S", 0.0466, 0.742, 0.1105], ["W", 0.211, 0.2391, 0.0478], ["S", 0.8794, 0.9071, 0.9857], ["S", 0.8808, 0.9095, 0.1104], ["W", 0.3788, 0.5743, 0.0496], ["S", 0.0461, 0.2419, 0.9856], ["S", 0.0455, 0.2405, 0.1102], ["W", 0.5485, 0.9107, 0.0488], ["S", 0.2145, 0.5757, 0.9867], ["S", 0.2125, 0.5751, 0.1114], ["W", 0.5464, 0.4077, 0.0484], ["S", 0.2133, 0.0743, 0.9856], ["S", 0.2131, 0.0741, 0.1102], ["W", 0.7138, 0.7416, 0.049], ["S", 0.3774, 0.4079, 0.9874], ["S", 0.3769, 0.4041, 0.1103], ["W", 0.879, 0.0747, 0.0474], ["S", 0.545, 0.7406, 0.9883], ["S", 0.5474, 0.743, 0.1113], ["W", 0.7154, 0.2421, 0.0471], ["S", 0.3812, 0.9085, 0.9862], ["S", 0.3812, 0.9106, 0.1109], ["W", 0.8813, 0.5754, 0.048], ["S", 0.5472, 0.2426, 0.9852], ["S", 0.5503, 0.2418, 0.1088], ["W", 0.0468, 0.9079, 0.0479], ["S", 0.7131, 0.5749, 0.9864], ["S", 0.7143, 0.5741, 0.1104], ["W", 0.0472, 0.4087, 0.0484], ["S", 0.7128, 0.075, 0.9853], ["S", 0.7157, 0.0774, 0.1103], ["O", 0.5595, 0.4922, 0.5709], ["O", 0.3352, 0.0561, 0.5626], ["La", 0.5819, 0.8137, 0.6162], ["O", 0.1189, 0.3471, 0.3515], ["O", 0.6626, 0.2742, 0.6131], ["Ga", 0.7987, 0.1677, 0.5561], ["O", 0.7277, 0.2156, 0.8502], ["O", 0.2778, 0.516, 0.2595], ["Ga", 0.7389, 0.5947, 0.5404], ["Ga", 0.6698, 0.9457, 0.2787], ["Ga", 0.8664, 0.2638, 0.7937], ["Ga", 0.7805, 0.7892, 0.3435], ["La", 0.0268, 0.149, 0.672], ["O", 0.6981, 0.6102, 0.314], ["Ga", 0.9772, 0.1439, 0.3306], ["Ga", 0.3254, 0.2031, 0.7246], ["O", 0.3402, 0.6062, 0.7597], ["La", 0.2492, 0.2497, 0.2455], ["Ga", 0.96, 0.7686, 0.8011], ["La", 0.4371, 0.0411, 0.2558], ["O", 0.7579, 0.0505, 0.7872], ["O", 0.0094, 0.0002, 0.5955], ["O", 0.5707, 0.2411, 0.3079], ["Ga", 0.6264, 0.7213, 0.4627], ["O", 0.6178, 0.0112, 0.2249], ["La", 0.2069, 0.7937, 0.555], ["O", 0.9672, 0.3772, 0.4391], ["Ga", 0.141, 0.4276, 0.5867], ["O", 0.159, 0.1904, 0.7578], ["O", 0.741, 0.3469, 0.7598], ["La", 0.2216, 0.5717, 0.4555], ["O", 0.9022, 0.4738, 0.6666], ["Ga", 0.5807, 0.3127, 0.4613], ["Ga", 0.4869, 0.5735, 0.7375], ["La", 0.6522, 0.7086, 0.8741], ["O", 0.6743, 0.9115, 0.893], ["O", 0.6988, 0.5602, 0.6789], ["O", 0.7343, 0.4305, 0.5008], ["O", 0.2883, 0.9339, 0.3421], ["O", 0.148, 0.7635, 0.6449], ["Ga", 0.7514, 0.8926, 0.7548], ["Ga", 0.9899, 0.2262, 0.4566], ["O", 0.6796, 0.8782, 0.5048], ["O", 0.993, 0.9163, 0.4921], ["Ga", 0.2691, 0.917, 0.6845], ["O", 0.8333, 0.1995, 0.341], ["O", 0.415, 0.2943, 0.4898], ["O", 0.5196, 0.5256, 0.2127], ["O", 0.8989, 0.901, 0.8058], ["O", 0.8307, 0.9519, 0.3056], ["O", 0.4482, 0.0166, 0.6565], ["O", 0.6548, 0.7903, 0.3947], ["O", 0.5614, 0.4211, 0.4056], ["O", 0.9137, 0.2493, 0.7217], ["O", 0.5688, 0.9825, 0.3358], ["Ga", 0.033, 0.966, 0.4232], ["O", 0.9681, 0.8356, 0.3664], ["O", 0.6298, 0.7083, 0.7802], ["O", 0.0672, 0.5642, 0.3448], ["O", 0.2299, 0.0486, 0.431], ["La", 0.9332, 0.7844, 0.6499], ["La", 0.5715, 0.3033, 0.826], ["O", 0.4213, 0.2746, 0.6567], ["Ga", 0.945, 0.3814, 0.3646], ["O", 0.1416, 0.4054, 0.6575], ["Ga", 0.8401, 0.432, 0.5976], ["O", 0.7765, 0.3959, 0.3716], ["O", 0.7605, 0.7651, 0.5798], ["O", 0.9452, 0.6682, 0.7425], ["La", 0.8987, 0.5889, 0.4348], ["O", 0.4367, 0.3938, 0.7612], ["Ga", 0.5213, 0.5799, 0.2812], ["Ga", 0.6224, 0.4178, 0.3382], ["O", 0.4278, 0.4006, 0.3104], ["La", 0.3117, 0.3035, 0.3961], ["O", 0.1389, 0.9159, 0.8176], ["O", 0.2567, 0.352, 0.5705], ["O", 0.4471, 0.5862, 0.4803], ["O", 0.3512, 0.6268, 0.3722], ["Ga", 0.2076, 0.5306, 0.3243], ["O", 0.7592, 0.0605, 0.6174], ["La", 0.6791, 0.1404, 0.6935], ["O", 0.1842, 0.3235, 0.4658], ["Ga", 0.5301, 0.4645, 0.6429], ["O", 0.475, 0.5896, 0.6653], ["O", 0.757, 0.6714, 0.4735], ["O", 0.9405, 0.3499, 0.5718], ["O", 0.8966, 0.6129, 0.5746], ["O", 0.1968, 0.9983, 0.2494], ["O", 0.4013, 0.6208, 0.8766], ["O", 0.5035, 0.4432, 0.8749], ["O", 0.85, 0.9169, 0.6947], ["O", 0.4312, 0.227, 0.2083], ["O", 0.1169, 0.7074, 0.4677], ["O", 0.1872, 0.027, 0.6901], ["Ga", 0.4084, 0.4401, 0.5249], ["O", 0.9674, 0.0895, 0.4067], ["Ga", 0.5524, 0.9482, 0.4976], ["Ga", 0.1395, 0.953, 0.3178], ["O", 0.6617, 0.1351, 0.5085], ["O", 0.5776, 0.8785, 0.7125], ["Ga", 0.0834, 0.0586, 0.8144], ["O", 0.1599, 0.1823, 0.8675], ["O", 0.0453, 0.4072, 0.8078], ["O", 0.5325, 0.1537, 0.4167], ["O", 0.5464, 0.7547, 0.2949], ["La", 0.2509, 0.3983, 0.8305], ["O", 0.2093, 0.5845, 0.5482], ["O", 0.4639, 0.9108, 0.8211], ["La", 0.1896, 0.1291, 0.5306], ["O", 0.927, 0.1269, 0.5198], ["O", 0.4232, 0.1305, 0.7624], ["Ga", 0.6493, 0.0219, 0.8484], ["Ga", 0.6561, 0.1807, 0.3582], ["Ga", 0.8672, 0.9305, 0.5388], ["O", 0.3898, 0.0894, 0.8691], ["O", 0.2777, 0.829, 0.7471], ["Ga", 0.3564, 0.9864, 0.4097], ["Ga", 0.468, 0.1596, 0.6109], ["O", 0.4334, 0.8717, 0.4358], ["O", 0.1483, 0.1252, 0.33], ["Ga", 0.5013, 0.8066, 0.3683], ["Ga", 0.3284, 0.9699, 0.8065], ["Ga", 0.4304, 0.8012, 0.7596], ["O", 0.4449, 0.8528, 0.555], ["La", 0.0983, 0.5263, 0.7192], ["O", 0.8456, 0.6387, 0.8531], ["O", 0.01, 0.1983, 0.2557], ["Ga", 0.7956, 0.4986, 0.7171], ["H", 0.5393, 0.5991, 0.1875], ["H", 0.9284, 0.1901, 0.238], ["H", 0.2814, 0.5771, 0.2314], ["H", 0.5116, 0.3212, 0.2054], ["H", 0.4622, 0.4091, 0.9095], ["H", 0.3867, 0.7007, 0.8748], ["H", 0.8934, 0.6013, 0.874], ["H", 0.3129, 0.102, 0.8818]]}, "definitions": "The barrier for holes is the channel's valence edge less the insulator's, and that for electrons is the insulator's conduction edge less the channel's. By our own rule, the glass's valence edge passes over one filled level for every 20 anions, which in oxides usually puts it 0.2 to 0.7 eV under the highest, and with nitrogen can put it further. Its conduction edge passes over up to as many empty levels that are spread over fewer than ten atoms.", "run_times": ["r²SCAN and HSE06 on the channel in our DFT code, 2 runs (3 to 12 atoms): 22 to 28 s each on 16 vCPUs (AMD EPYC, Intel Xeon).", "melt, quench and vibrations of the glass with PET-MAD, 6 runs (110 atoms): 2,266 to 2,457 s each on 4 vCPUs (AMD EPYC).", "r²SCAN relaxation of the glass in our DFT code, 6 runs (110 atoms): 172 to 294 s each on 16 vCPUs (AMD EPYC, Intel Xeon).", "levels of the glass in our DFT code, once with HSE06 and twice with dielectric-dependent PBE0, 6 runs (110 atoms): 344 to 837 s each on 16 vCPUs (AMD EPYC, Intel Xeon).", "melt and quench of the film with PET-MAD, 16 runs (137 atoms): 1,818 to 2,913 s each on 4 vCPUs (AMD EPYC).", "relaxation of the sheet on the film with PET-MAD and D3, 16 runs (173 atoms): 175 to 677 s each on 4 vCPUs (AMD EPYC, Intel Xeon).", "r²SCAN+rVV10 relaxation of the stack in our DFT code, 16 runs (173 atoms): 71 to 348 s each on 16 vCPUs (AMD EPYC, Intel Xeon)."]}